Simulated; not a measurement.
{"material": "amorphous SiO₂/largely crystalline HfO₂ with an oxide layer of 75% Sn and 25% La", "family": "dipole layers between amorphous silica and largely crystalline hafnia", "design": {"dopant": "Sn", "codopant": "La", "share": 25}, "added_cations_1e14_per_cm2": {"La": 1.81, "Sn": 5.44}, "method": "Learned potentials made this structure. NEP89 quenched the two films, and PET-MAD relaxed them, and then, with every mass set to 25 u, melted the middle of the stack at 5000 K, held it at 3200 K for 4.5 ps, cooled it to 1400 K in 9 ps and then to 100 K, and relaxed it. r²SCAN at 500 eV (PAW, Γ point, dipole correction) then relaxed it for up to 12 steps, towards 0.12 eV/Å. Atoms tagged 0 stayed where the potentials put them, and those tagged 2 moved as one body. The undoped stacks' and crystalline oxides' values were calculated beforehand in the DFT code, with the same PAW files. A threshold shift is the vacuum step of a blank, which is the same stack with a layer of HfO₂, less this stack's.", "check_against_measurements": "This method missed its check: for six elements, differences between mean shifts were 0.32 V off, where 0.25 was allowed and predicting no change gives 0.44. That supports a large change's direction, and not its size. The other quantities are unchecked. No measured shift was compared for Sn.", "limits": "There is no silicon channel, gate metal or fixed charge, and the layer was put at the interface by hand. The potentials have no explicit long-range electrostatics. PET-MAD's energies favour large dipoles more than r²SCAN's do, so it probably exaggerates differences between layers. The slab's free faces can set its gap. The melt's height is fixed by an assumed volume for each oxide, which the added thickness mostly repeats.", "note": "This is one small glass. Its step scatters from glass to glass by 0.6 to 1.2 V, depending on the layer, so only the mean of many is a prediction. A state's shares are as the DFT code divides it among the atoms, and another division would give other shares.", "zero_of_the_shifts": "The blank only adds HfO₂ to HfO₂, which should shift nothing, yet its vacuum step lies 0.26 ± 0.05 V from that of the stack with no layer, for an unknown cause. So the zero of these shifts is unsure by about that much, and those from the blank were mostly more negative than the measured ones. This layer's mean shift is negative from the blank and positive from the stack with no layer, so the calculation doesn't show which way it moves a threshold.", "threshold_shift_of_all_cells_V": {"mean": -0.218, "standard_error": 0.074, "cells": 124, "mean_from_the_stack_with_no_layer": 0.048}, "r2SCAN": {"vacuum_step_hafnia_less_silica_eV": -0.249, "slab_gap_eV": 2.303, "highest_filled_state_shares": {"O": 0.95, "Si": 0.0, "Hf": 0.05, "La": 0.0, "Sn": 0.0}, "lowest_empty_state_shares": {"O": 0.59, "Si": 0.04, "Hf": 0.03, "La": 0.01, "Sn": 0.33}, "threshold_shift_V": -1.322, "largest_force_left_eV_per_angstrom": 0.677, "dopants": {"La": {"effective_coordination_number": 5.68, "oxygen_bond_angstrom": 2.451, "share_of_its_oxygens_on_Si": 0.0, "share_of_its_oxygens_on_Hf": 0.91}, "Sn": {"effective_coordination_number": 4.88, "oxygen_bond_angstrom": 2.018, "share_of_its_oxygens_on_Si": 0.36, "share_of_its_oxygens_on_Hf": 0.55}}, "Si_O_Si_bridges": 44, "oxygens_on_one_Si": 8, "O_O_bonds": 0}, "structure_from_the_learned_potentials": {"cell_angstrom": [10.5, 10.5, 29.0], "elements": "O Si Si O O Si Si O O Si O O O O O O Si Si O O O O O Si O O O O O Si O O Si Si Si O O O O O Si O Si O O Si O Si O O O O O O Si Si Si O Si O Si O O O O O Si Si Si O O O O O O O Hf O O Hf Hf O Hf O Hf O O Hf O O O Hf O O Hf O Hf O O Hf O O O O Hf O O O Hf Hf O O O Hf O Hf O Hf O O O Hf O Hf O Hf O O O Hf O O Hf O O Hf O Hf O O O Hf O O O La O O Sn O Sn O O O Sn O O O O O Sn O Sn Sn La O O", "tags": "01110110100100100000110011110000010110001101001101000110001101001101100012212112121121211212222111121122221221122221211121122112121112212211212211111111111111111111111", "positions_angstrom": [[3.617, 1.126, 7.179], [0.098, 3.07, 10.804], [9.208, 10.268, 11.656], [8.385, 0.446, 10.375], [2.63, 7.328, 5.352], [5.133, 7.578, 12.7], [2.859, 2.008, 11.173], [6.095, 4.151, 5.589], [0.618, 7.157, 15.271], [1.507, 3.139, 5.975], [9.418, 0.23, 5.806], [1.824, 8.168, 9.749], [2.141, 4.634, 5.736], [0.182, 6.115, 5.798], [6.291, 2.816, 9.869], [10.441, 2.784, 5.643], [6.279, 2.517, 5.78], [1.749, 6.162, 6.128], [7.219, 9.412, 6.658], [8.988, 1.961, 7.729], [4.676, 9.198, 12.848], [10.1, 10.139, 15.897], [2.459, 2.173, 5.078], [8.832, 9.543, 6.759], [6.81, 2.73, 12.366], [4.18, 9.188, 10.276], [8.153, 5.362, 10.593], [1.603, 7.887, 12.34], [9.32, 8.074, 6.363], [2.61, 7.685, 8.448], [4.846, 8.746, 6.119], [6.202, 2.205, 7.378], [6.778, 5.261, 6.58], [8.085, 7.952, 13.518], [9.443, 6.507, 6.734], [10.367, 1.781, 9.859], [5.575, 0.662, 11.338], [1.699, 2.822, 7.57], [9.465, 6.393, 8.366], [7.808, 2.2, 5.328], [0.787, 8.081, 10.981], [5.375, 7.146, 11.14], [3.26, 8.761, 5.896], [10.32, 6.813, 10.776], [5.09, 1.649, 5.063], [9.194, 1.832, 6.104], [2.804, 1.576, 9.619], [4.326, 10.17, 11.542], [9.324, 9.931, 8.257], [10.469, 4.376, 9.87], [3.969, 6.852, 8.762], [2.619, 8.9, 7.373], [6.53, 4.688, 8.08], [10.431, 9.44, 10.981], [5.724, 2.283, 11.267], [3.077, 2.262, 8.206], [6.088, 8.315, 7.025], [6.265, 6.781, 6.535], [9.572, 5.745, 9.846], [1.542, 2.855, 11.546], [3.602, 1.123, 5.548], [4.206, 2.879, 11.385], [8.343, 5.433, 6.235], [1.749, 6.509, 7.736], [8.882, 6.575, 13.22], [4.291, 3.266, 19.136], [5.746, 3.326, 8.457], [9.234, 0.909, 9.017], [4.919, 7.823, 9.731], [5.972, 8.356, 8.658], [3.092, 10.142, 5.045], [4.138, 3.494, 8.306], [5.894, 2.982, 16.327], [0.352, 7.93, 21.931], [0.401, 9.682, 23.886], [1.673, 6.092, 20.151], [1.767, 9.68, 22.411], [5.601, 0.822, 18.567], [1.208, 1.724, 14.792], [7.016, 2.673, 22.43], [0.764, 7.836, 19.758], [5.604, 0.928, 21.941], [4.573, 2.064, 17.517], [2.171, 5.271, 14.64], [9.608, 4.424, 23.522], [6.184, 0.322, 14.961], [8.46, 9.677, 23.951], [0.684, 5.196, 16.247], [10.067, 4.007, 15.093], [8.127, 4.423, 22.143], [8.328, 8.473, 15.026], [7.016, 6.174, 22.429], [3.202, 9.678, 23.945], [8.462, 6.177, 23.951], [1.767, 2.679, 22.408], [7.325, 9.63, 20.197], [2.577, 4.539, 18.87], [8.284, 1.697, 14.8], [2.507, 6.025, 17.328], [7.019, 9.675, 22.425], [1.377, 9.712, 20.28], [0.862, 8.456, 17.864], [5.646, 2.673, 23.902], [5.6, 4.423, 21.943], [1.766, 6.18, 22.411], [2.882, 7.93, 22.127], [6.426, 6.957, 17.889], [8.13, 7.925, 22.138], [9.606, 7.926, 23.521], [5.88, 4.487, 19.801], [2.54, 9.242, 14.821], [5.602, 7.919, 21.942], [8.46, 2.673, 23.955], [9.608, 0.927, 23.52], [5.646, 6.172, 23.902], [1.517, 0.319, 16.067], [0.35, 4.428, 21.93], [8.076, 10.475, 16.052], [3.592, 0.792, 16.203], [9.428, 7.157, 19.527], [0.403, 2.679, 23.887], [9.883, 8.118, 16.624], [8.001, 1.142, 17.535], [4.349, 4.427, 23.523], [5.645, 9.676, 23.892], [4.436, 6.817, 17.428], [4.319, 5.749, 19.184], [2.884, 0.928, 22.125], [6.927, 2.75, 20.36], [4.349, 7.926, 23.523], [1.394, 1.015, 17.87], [5.016, 5.629, 15.966], [7.575, 7.836, 19.299], [2.88, 4.432, 22.127], [0.402, 6.177, 23.888], [7.394, 1.014, 19.414], [0.355, 0.933, 21.929], [4.35, 0.926, 23.522], [8.278, 8.939, 17.596], [1.65, 2.85, 20.192], [8.133, 0.926, 22.135], [0.766, 1.132, 19.726], [3.203, 2.678, 23.938], [3.203, 6.18, 23.942], [7.288, 4.378, 14.174], [7.394, 5.206, 16.419], [9.488, 6.152, 16.892], [4.581, 8.558, 16.564], [3.776, 4.267, 15.231], [9.842, 0.83, 12.671], [8.19, 4.848, 12.5], [3.031, 3.495, 16.911], [4.508, 2.941, 14.017], [8.267, 9.166, 12.442], [6.425, 2.467, 14.405], [9.675, 3.444, 12.196], [9.432, 1.822, 19.636], [6.513, 7.465, 13.487], [6.991, 6.145, 20.361], [0.636, 4.33, 18.09], [10.03, 2.322, 13.998], [4.009, 6.784, 13.489], [2.173, 7.318, 14.094], [4.456, 9.844, 15.147], [9.485, 4.253, 19.74], [3.029, 0.562, 11.933], [7.414, 4.337, 18.478]]}, "structure_after_r2SCAN": {"cell_angstrom": [10.5, 10.5, 29.0], "elements": "O Si Si O O Si Si O O Si O O O O O O Si Si O O O O O Si O O O O O Si O O Si Si Si O O O O O Si O Si O O Si O Si O O O O O O Si Si Si O Si O Si O O O O O Si Si Si O O O O O O O Hf O O Hf Hf O Hf O Hf O O Hf O O O Hf O O Hf O Hf O O Hf O O O O Hf O O O Hf Hf O O O Hf O Hf O Hf O O O Hf O Hf O Hf O O O Hf O O Hf O O Hf O Hf O O O Hf O O O La O O Sn O Sn O O O Sn O O O O O Sn O Sn Sn La O O", "tags": "01110110100100100000110011110000010110001101001101000110001101001101100012212112121121211212222111121122221221122221211121122112121112212211212211111111111111111111111", "positions_angstrom": [[3.617, 1.126, 7.179], [0.12, 3.074, 10.802], [9.191, 10.235, 11.617], [8.372, 0.457, 10.357], [2.63, 7.328, 5.352], [5.174, 7.564, 12.651], [2.883, 2.003, 11.152], [6.095, 4.151, 5.589], [0.614, 7.184, 15.229], [1.507, 3.139, 5.975], [9.418, 0.23, 5.806], [1.819, 8.165, 9.733], [2.141, 4.634, 5.736], [0.182, 6.115, 5.798], [6.346, 2.818, 9.84], [10.441, 2.784, 5.643], [6.279, 2.517, 5.78], [1.749, 6.162, 6.128], [7.219, 9.412, 6.658], [8.988, 1.961, 7.729], [4.75, 9.202, 12.766], [10.058, 10.204, 15.818], [2.459, 2.173, 5.078], [8.832, 9.543, 6.759], [6.842, 2.794, 12.321], [4.181, 9.179, 10.247], [8.166, 5.294, 10.562], [1.587, 7.922, 12.309], [9.32, 8.074, 6.363], [2.61, 7.685, 8.448], [4.846, 8.746, 6.119], [6.202, 2.205, 7.378], [6.778, 5.261, 6.58], [8.139, 7.852, 13.394], [9.443, 6.507, 6.734], [10.365, 1.794, 9.849], [5.616, 0.681, 11.282], [1.699, 2.822, 7.57], [9.465, 6.393, 8.366], [7.808, 2.2, 5.328], [0.775, 8.104, 10.955], [5.445, 7.145, 11.096], [3.26, 8.761, 5.896], [10.277, 6.859, 10.756], [5.09, 1.649, 5.063], [9.194, 1.832, 6.104], [2.791, 1.549, 9.602], [4.374, 10.182, 11.483], [9.324, 9.931, 8.257], [10.53, 4.404, 9.893], [3.969, 6.852, 8.762], [2.619, 8.9, 7.373], [6.53, 4.688, 8.08], [10.455, 9.486, 10.924], [5.758, 2.303, 11.231], [3.077, 2.262, 8.206], [6.088, 8.315, 7.025], [6.265, 6.781, 6.535], [9.577, 5.742, 9.851], [1.56, 2.827, 11.54], [3.602, 1.123, 5.548], [4.232, 2.881, 11.271], [8.343, 5.433, 6.235], [1.749, 6.509, 7.736], [8.836, 6.416, 13.157], [4.346, 3.634, 18.91], [5.746, 3.326, 8.457], [9.236, 0.913, 9.016], [4.927, 7.813, 9.718], [5.972, 8.356, 8.658], [3.092, 10.142, 5.045], [4.138, 3.494, 8.306], [5.395, 3.012, 16.195], [0.63, 8.285, 21.608], [0.679, 10.036, 23.562], [1.852, 6.514, 19.93], [2.045, 10.035, 22.088], [5.4, 1.108, 18.525], [1.18, 1.555, 14.807], [7.293, 3.028, 22.106], [1.056, 8.263, 19.446], [5.882, 1.283, 21.618], [4.081, 2.1, 17.529], [2.266, 5.326, 14.58], [9.885, 4.779, 23.198], [6.206, 0.414, 14.628], [8.737, 10.032, 23.628], [0.802, 5.183, 16.14], [10.185, 4.006, 14.998], [8.405, 4.778, 21.819], [8.445, 8.368, 14.897], [7.293, 6.529, 22.106], [3.48, 10.033, 23.622], [8.739, 6.532, 23.628], [2.044, 3.034, 22.085], [7.43, 9.972, 19.915], [2.623, 4.865, 18.812], [8.256, 1.823, 14.759], [2.498, 6.368, 17.26], [7.297, 10.03, 22.101], [1.637, 10.092, 19.968], [1.172, 9.009, 17.472], [5.923, 3.028, 23.578], [5.878, 4.778, 21.62], [2.043, 6.535, 22.087], [3.159, 8.285, 21.804], [6.363, 7.209, 17.89], [8.408, 8.28, 21.814], [9.883, 8.281, 23.198], [5.952, 4.851, 19.411], [2.601, 9.18, 14.773], [5.879, 8.274, 21.619], [8.738, 3.028, 23.631], [9.886, 1.281, 23.196], [5.924, 6.526, 23.578], [1.583, 0.153, 16.109], [0.628, 4.783, 21.606], [8.055, 10.47, 15.806], [3.56, 0.866, 15.917], [9.699, 7.888, 18.938], [0.681, 3.034, 23.563], [9.967, 8.187, 16.645], [7.771, 1.113, 17.281], [4.626, 4.782, 23.2], [5.923, 10.03, 23.569], [4.415, 7.109, 17.298], [4.357, 6.118, 19.11], [3.162, 1.282, 21.802], [7.176, 3.183, 20.007], [4.627, 8.281, 23.2], [1.929, 1.266, 17.763], [4.963, 5.823, 15.92], [7.656, 8.155, 19.105], [3.158, 4.787, 21.804], [0.679, 6.532, 23.564], [7.274, 1.326, 19.144], [0.633, 1.288, 21.606], [4.628, 1.281, 23.198], [8.163, 8.968, 17.278], [1.887, 3.107, 19.944], [8.41, 1.28, 21.811], [0.886, 1.483, 19.492], [3.481, 3.033, 23.614], [3.481, 6.535, 23.619], [7.208, 4.416, 14.168], [7.412, 5.855, 16.051], [9.582, 6.191, 16.881], [4.934, 8.73, 16.274], [3.889, 4.286, 15.213], [9.735, 0.745, 12.719], [8.12, 4.672, 12.44], [2.76, 3.782, 16.774], [4.546, 3.15, 13.772], [8.274, 9.039, 12.296], [6.354, 2.528, 14.428], [9.688, 3.378, 12.177], [9.538, 2.02, 19.207], [6.534, 7.441, 13.475], [7.47, 6.307, 20.025], [0.703, 4.544, 18.073], [10.062, 2.26, 14.017], [4.003, 6.799, 13.362], [2.18, 7.306, 14.038], [4.473, 9.98, 14.897], [9.3, 4.538, 19.337], [3.095, 0.569, 11.929], [7.296, 4.61, 17.937]]}, "run_times": ["melt and quench of 2 cells with the learned potential PET-MAD, 64 runs (167 atoms): 2,199 to 6,487 s each on 4 vCPUs (AMD EPYC, Intel Xeon).", "r²SCAN relaxation, 127 runs (167 atoms): 126 to 1,233 s each on 16 vCPUs (AMD EPYC, Intel Xeon).", "HSE06 single point, 4 runs (167 atoms): 661 to 1,401 s each on 16 vCPUs (AMD EPYC, Intel Xeon)."]}